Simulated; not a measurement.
{"what": "Decomposition of AlFI2 in the gas", "formula": "AlFI2", "about": "The first step by which one uncharged molecule falls into two, in the gas, which competes with atomic layer deposition. Routes of several steps, chains of radicals, reactions between molecules and those on surfaces weren't searched, and any of them can be far faster. The molecule is a precursor, a co-reactant or a possible by-product of a cycle that deposits a conductor, and may never have been made. Formulas show which atoms are joined, and no multiple bonds.", "method": {"program": "The DFT code, in Gaussian basis sets, with all electrons and scalar relativity (X2C), but for the values that are marked as in plane waves.", "search": "The learned potential OrbMol-v2 searched each species' shapes, conformers and spins. It also ranked the breaking of every bond outside a ring, and the usual eliminations, in which an atom or group moves through a ring of up to six to another that then leaves. It sought the saddles of up to six with low products. DFT followed the loss of each ligand from a metal, and what the potential found likeliest of the rest. Retro-ene steps, those that break two bonds of a ring, and most within one alkyl group weren't searched.", "structures": "The lowest few forms of each low spin, and the saddles, were relaxed in PBE0-D3(BJ), which also gave the harmonic vibrations. That used x2c-TZVPPall on C and H, and the energies' basis on other atoms.", "energies": "Single points on those structures, each with a search for lower electronic states, in x2c-TZVPPall (quadruple zeta from K on) with added diffuse functions, and with no counterpoise correction. Open shells are unrestricted, and so is a singlet where that lowers it. Each species has the spin that is lowest in ωB97M-V, which is the main method, and a saddle has the molecule's. ωB97M(2) is a double hybrid, which can fail badly for a partly filled d shell.", "CCSD(T)": "On restricted Hartree–Fock orbitals, in x2c-TZVPPall, plus MP2's change on going to x2c-QZVPPall with added diffuse functions. Hf to Hg instead have cc-pwCVTZ-PP and cc-pwCVQZ-PP, with core potentials. The valence is correlated, with any shells just under it. It isn't extrapolated to a complete basis.", "plane_waves": "Four functionals that are used on metals' surfaces are shown for comparison, and enter no rate. They are PAW single points on the same structures and spins, with 10 Å or more between periodic images, and cutoffs centred on 510 or 570 eV. RPBE has no dispersion, and optB88-vdW is close kin to rev-vdW-DF2, so their agreement shows little.", "thermal_terms": "An ideal gas of rigid rotors with unscaled harmonic vibrations, in one conformer. The entropy of modes under about 100 cm⁻¹ is damped by Grimme's formula. All the methods share these terms, and the spin–orbit shift.", "charges_and_bond_orders": "Intrinsic charges come from the DFT code's own form of intrinsic atomic orbitals, and bond orders are Wiberg–Mayer indices in similar orbitals.", "rates": "A channel with a saddle has transition-state theory's rate, with no tunnelling. One without is a rough ceiling, as no path was calculated: the equilibrium constant, times the rate at which its products would rejoin at every collision of hard spheres 5 Å across. That ceiling and kT/h cap every channel. A barrier to rejoining, a change of spin or the need to line up can make the real rate lower by powers of ten. Each is then slowed to 100 Pa of N2 by Lindemann and Hinshelwood's formula, with strong collisions and harmonic states. They're forward rates alone, and an error of 10 kJ/mol changes one 8-fold at 300 °C. The shared entropies' error can be tenfold too, and isn't in the spread."}, "check_against_measurements": "On 36 measured main-group bond enthalpies (nearly all to H, halogens or alkyls, and none of them to Ga or In), ωB97M-V is off by a mean of 10 kJ/mol (3.1%), and passes the marks that were set beforehand. Those had too few cases like this molecule's fastest channel to check it. Against 5 measured rates of silanes' and aluminium alkyls' eliminations at high pressure, the rates were off by a mean factor of 18.1 in ωB97M-V, 19.8 in PBE0-D3(BJ) and 86.0 in r²SCAN-D4. As free-energy barriers, in ωB97M-V, 8 differences between them of over 0.2 eV (0.68 on average) were 29% off, and 100% had the right sign. So ωB97M-V missed our pass mark (tenfold, with differences under 50% off and 85% right in sign). No transition metal's rate was checked, nor the slowing at low pressure.", "searched": {"starts_of_the_molecule": 20, "channels_ranked_by_the_learned_potential": 4, "saddles_sought": 1, "saddles_that_it_found": 1}, "channels": [{"reaction": "AlFI2 → AlFI + I", "how": "a ligand leaves the metal", "products_less_the_molecule": {"enthalpy_at_298_K_kJ_per_mol": {"ωB97M-V": 322.5, "PBE0-D3(BJ)": 319.8, "r²SCAN-D4": 318.0, "ωB97M(2)": 329.1, "CCSD(T)": 330.5}, "agreement": "They agree on its sign, and span 13 kJ/mol, or 4% of ωB97M-V's.", "the_same_in_plane_waves": {"rev-vdW-DF2": 306.0, "r²SCAN+rVV10": 318.7, "optB88-vdW": 304.7, "RPBE": 287.2}, "spin–orbit_shift_within_those_kJ_per_mol (self-consistent two-component PBE0's)": -32.1, "PBE0-D3(BJ)_entropy_at_298_K_and_1_bar_J_per_mol_K": 136}, "ceiling_on_the_forward_rate_at_300_°C": {"log10_per_s_in_100_Pa_of_N2": {"ωB97M-V": -16.2, "PBE0-D3(BJ)": -16.0, "r²SCAN-D4": -15.8, "ωB97M(2)": -16.8, "CCSD(T)": -16.9}, "in_ωB97M-V": {"at_high_pressure": {"log10_per_s": -12.6, "Arrhenius_energy_kJ_per_mol": 321, "log10_of_the_prefactor_per_s": 16.7}, "log10_of_the_share_of_10_Pa_of_this_reactant_that_this_step_alone_would_split_at_equilibrium": -9.1}}}, {"reaction": "AlFI2 → AlI2 + F", "how": "a ligand leaves the metal", "products_less_the_molecule": {"enthalpy_at_298_K_kJ_per_mol": {"ωB97M-V": 625.8, "PBE0-D3(BJ)": 597.2, "r²SCAN-D4": 610.5, "ωB97M(2)": 622.1, "CCSD(T)": 629.0}, "agreement": "They agree on its sign, and span 32 kJ/mol, or 5% of ωB97M-V's.", "the_same_in_plane_waves": {"rev-vdW-DF2": 624.5, "r²SCAN+rVV10": 616.9, "optB88-vdW": 621.8, "RPBE": 587.4}, "spin–orbit_shift_within_those_kJ_per_mol (self-consistent two-component PBE0's)": -2.7, "PBE0-D3(BJ)_entropy_at_298_K_and_1_bar_J_per_mol_K": 137}, "ceiling_on_the_forward_rate_at_300_°C": {"log10_per_s_in_100_Pa_of_N2": {"ωB97M-V": -42.3, "PBE0-D3(BJ)": -39.8, "r²SCAN-D4": -41.0, "ωB97M(2)": -42.0, "CCSD(T)": -42.6}, "in_ωB97M-V": {"at_high_pressure": {"log10_per_s": -39.9, "Arrhenius_energy_kJ_per_mol": 624, "log10_of_the_prefactor_per_s": 17.0}, "log10_of_the_share_of_10_Pa_of_this_reactant_that_this_step_alone_would_split_at_equilibrium": -22.9}}}, {"reaction": "AlFI2 → AlF + I2", "how": "an elimination", "products_less_the_molecule": {"enthalpy_at_298_K_kJ_per_mol": {"ωB97M-V": 314.5, "PBE0-D3(BJ)": 331.1, "r²SCAN-D4": 350.5, "ωB97M(2)": 322.8, "CCSD(T)": 331.2}, "agreement": "They agree on its sign, and span 36 kJ/mol, or 11% of ωB97M-V's.", "the_same_in_plane_waves": {"rev-vdW-DF2": 291.9, "r²SCAN+rVV10": 348.8, "optB88-vdW": 292.5, "RPBE": 289.3}, "spin–orbit_shift_within_those_kJ_per_mol (self-consistent two-component PBE0's)": -4.2, "PBE0-D3(BJ)_entropy_at_298_K_and_1_bar_J_per_mol_K": 127}, "saddle": "The learned potential found a saddle, but neither PBE0-D3(BJ) nor ωB97M-V gave one from it that joins these. It has no rate."}], "these_channels_together": {"conditions": "10 Pa of the vapour in 100 Pa of N2. In ωB97M-V at 300 °C the fastest is AlFI2 → AlFI + I, which has only a ceiling. It's for single molecules, with no oligomer counted.", "fastest_of_them_at_300_°C": "the same in every method", "log10_of_the_ceiling_on_the_forward_rate_per_s": {"100 °C": {"ωB97M-V": -31.3, "PBE0-D3(BJ)": -30.9, "r²SCAN-D4": -30.7, "ωB97M(2)": -32.2, "CCSD(T)": -32.3}, "200 °C": {"ωB97M-V": -22.1, "PBE0-D3(BJ)": -21.8, "r²SCAN-D4": -21.6, "ωB97M(2)": -22.8, "CCSD(T)": -22.9}, "300 °C": {"ωB97M-V": -16.2, "PBE0-D3(BJ)": -16.0, "r²SCAN-D4": -15.8, "ωB97M(2)": -16.8, "CCSD(T)": -16.9}, "400 °C": {"ωB97M-V": -12.1, "PBE0-D3(BJ)": -11.9, "r²SCAN-D4": -11.8, "ωB97M(2)": -12.6, "CCSD(T)": -12.7}}, "spread_across_methods_in_powers_of_ten": {"100 °C": 1.7, "200 °C": 1.3, "300 °C": 1.1, "400 °C": 0.9}, "°C_at_which_the_ceiling_on_the_forward_rate_reaches_0.01_per_s": {"ωB97M-V": "over 800", "PBE0-D3(BJ)": "over 800", "r²SCAN-D4": "over 800", "ωB97M(2)": "over 800", "CCSD(T)": "over 800"}, "°C_at_which_AlFI2 → AlFI + I_alone_would_split_1%_of_10_Pa_of_its_reactant_at_equilibrium": {"ωB97M-V": "over 800", "PBE0-D3(BJ)": "over 800", "r²SCAN-D4": "over 800", "ωB97M(2)": "over 800", "CCSD(T)": "over 800"}}, "species": [{"species": "AlFI2", "spin_in_ωB97M-V": "singlet", "in_PBE0-D3(BJ)": {"ligands": [{"ligand": "F", "count": 1, "distances_Å": {"Al–F": [1.638]}, "summed_bond_order": 0.64, "intrinsic_charge_e": -0.6}, {"ligand": "I", "count": 2, "distances_Å": {"Al–I": [2.44]}, "summed_bond_order": 1.13, "intrinsic_charge_e": -0.17}], "centre's_charge_e": {"intrinsic": 0.93, "Bader": 2.31}, "dipole_moment_D": 1.01, "highest_filled_level_eV": -8.03, "orbital_gap_eV": 6.23, "zero_point_energy_kJ_per_mol": 11.9, "entropy_at_298_K_J_per_mol_K": 349, "atoms_Å": "Al 0.000 0.000 0.000; F 0.718 1.153 0.916; I -2.401 0.156 -0.404; I 1.375 -1.802 -0.904"}}, {"species": "AlFI", "spin_in_ωB97M-V": "doublet", "in_PBE0-D3(BJ)": {"ligands": [{"ligand": "F", "count": 1, "distances_Å": {"Al–F": [1.65]}, "summed_bond_order": 0.67, "intrinsic_charge_e": -0.6}, {"ligand": "I", "count": 1, "distances_Å": {"Al–I": [2.493]}, "summed_bond_order": 1.18, "intrinsic_charge_e": -0.18}], "centre's_charge_e": {"intrinsic": 0.79, "Bader": 1.6}, "atoms_Å": "Al 0.000 0.000 0.000; F 0.878 1.330 0.428; I -1.705 0.198 -1.808"}}, {"species": "I", "spin_in_ωB97M-V": "doublet"}, {"species": "AlI2", "spin_in_ωB97M-V": "doublet", "in_PBE0-D3(BJ)": {"ligands": [{"ligand": "I", "count": 2, "distances_Å": {"Al–I": [2.493]}, "summed_bond_order": 1.17, "intrinsic_charge_e": -0.17}], "centre's_charge_e": {"intrinsic": 0.34, "Bader": 1.42}, "atoms_Å": "Al 0.000 0.000 0.000; I 1.438 1.149 1.682; I 0.292 -2.440 -0.414"}}, {"species": "F", "spin_in_ωB97M-V": "doublet"}, {"species": "AlF", "spin_in_ωB97M-V": "singlet", "in_PBE0-D3(BJ)": {"ligands": [{"ligand": "F", "count": 1, "distances_Å": {"Al–F": [1.666]}, "summed_bond_order": 0.71, "intrinsic_charge_e": -0.62}], "centre's_charge_e": {"intrinsic": 0.62, "Bader": 0.92}, "atoms_Å": "Al 0.000 0.000 0.000; F 0.806 0.757 1.246"}}, {"species": "I2", "spin_in_ωB97M-V": "singlet", "in_PBE0-D3(BJ)": {"bond_lengths_Å": {"I–I": [2.65]}, "atoms_Å": "I 0.000 0.000 0.000; I 1.816 1.906 -0.337"}}], "relaxed_again_in_plane_waves": {"method": "From the same search, relaxed in rev-vdW-DF2 with the spin held, and with vibrations by finite differences. Its entropy is harmonic, at 1 bar, with softer modes raised to 50 cm⁻¹.", "species": [{"species": "AlFI2", "in_rev-vdW-DF2": {"spin": "singlet", "entropy_at_298_K_J_per_mol_K": 353, "wavenumbers_cm⁻¹_(imaginary_as_negative)": "72 153 178 236 438 830"}}]}, "run_times": ["search over shapes, conformers and spins, with the learned potential OrbMol-v2, 5 runs (2 to 4 atoms): 7 to 22 s each on 4 vCPUs (AMD EPYC).", "rev-vdW-DF2 relaxations and vibrations in plane waves, in the DFT code (4 atoms): 495 s on 8 vCPUs (AMD EPYC).", "single points in four functionals in plane waves, in the DFT code, 8 runs (1 to 4 atoms): 52 to 297 s each on 8 vCPUs (AMD EPYC).", "PBE0-D3(BJ) relaxations and vibrations, in the DFT code, 7 runs (1 to 4 atoms): 5 to 340 s each on 4 vCPUs (AMD EPYC).", "single points in four functionals, with PBE0's charges and bond orders, in the DFT code, 7 runs (1 to 4 atoms): 7 to 62 s each on 4 vCPUs (AMD EPYC).", "survey of the ways to fall apart, with the learned potential OrbMol-v2 (4 atoms): 16 s on 4 vCPUs (AMD EPYC).", "PBE0 single points without and with spin–orbit coupling, in the DFT code, 7 runs (1 to 4 atoms): 4 to 26 s each on 4 vCPUs (AMD EPYC).", "CCSD(T) in a triple-zeta basis, and MP2 in a quadruple-zeta one, in the DFT code, 4 runs (2 to 4 atoms): 7 to 25 s each on 8 vCPUs (AMD EPYC).", "CCSD(T) in a triple-zeta basis, and MP2 in a quadruple-zeta one, in the DFT code, 3 runs (1 to 2 atoms): 4 to 5 s each on 4 vCPUs (AMD EPYC).", "search for a saddle point, with the learned potential OrbMol-v2 (4 atoms): 35 s on 4 vCPUs (AMD EPYC).", "PBE0-D3(BJ) saddle search and vibrations, in the DFT code (4 atoms): 312 s on 4 vCPUs (AMD EPYC).", "ωB97M-V saddle search, relaxations and vibrations, in the DFT code (4 atoms): 594 s on 8 vCPUs (AMD EPYC)."]}